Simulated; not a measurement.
{"formula": "NaCaB5O6(OH)6·5H2O", "space_group": "P-1", "property": "the elastic constants, and the bulk, shear and Young's moduli", "method": {"name": "small strains, starting from the crystal as relaxed in revPBE+D3", "program": "our DFT code", "run_in": "revPBE+D3", "as_run": ["Our DFT code strained the relaxed crystal, in revPBE+D3."], "by_quantity": ["bulk modulus: revPBE+D3, Hill's mean"], "in_general": "The cell is strained slightly along each independent direction, its atoms are relaxed, and the elastic constants are read from the stresses, in the ground state's own method and magnetic order. The moduli are Hill's means for a dense polycrystal at 0 K. They say how a perfect crystal gives at first, and nothing of when it yields or breaks. Our DFT code, VASP or ABINIT gives the forces and stresses, and our own scripts fit the constants to them. Outside our DFT code they also relax the atoms, and they correct VASP's stress for its cutoff."}, "notes": ["Our DFT code strained the relaxed crystal, in revPBE+D3."], "values": {"bulk_modulus_in_GPa": 36, "shear_modulus_in_GPa": 18, "Young's_modulus_in_GPa": 47}, "structure": {"cell": {"a": 6.64, "b": 8.769, "c": 12.821, "alpha": 105.06, "beta": 90.46, "gamma": 108.67}, "sites": [["Na", "2i", 0.2447, 0.4716, 0.0001], ["Ca", "2i", 0.3015, 0.1447, 0.5259], ["H", "2i", 0.0333, 0.7881, 0.5548], ["H", "2i", 0.0932, 0.5835, 0.8392], ["H", "2i", 0.0685, 0.0838, 0.7083], ["H", "2i", 0.098, 0.0946, 0.919], ["H", "2i", 0.1273, 0.1464, 0.1083], ["H", "2i", 0.1197, 0.3989, 0.3257], ["H", "2i", 0.1324, 0.8234, 0.8179], ["H", "2i", 0.1809, 0.4345, 0.631], ["H", "2i", 0.298, 0.0751, 0.7294], ["H", "2i", 0.3367, 0.1835, 0.9713], ["H", "2i", 0.2878, 0.5827, 0.488], ["H", "2i", 0.3228, 0.8031, 0.0909], ["H", "2i", 0.3288, 0.7991, 0.9648], ["H", "2i", 0.4258, 0.537, 0.6454], ["H", "2i", 0.395, 0.361, 0.8003], ["H", "2i", 0.4939, 0.4455, 0.182], ["B", "2i", 0.1024, 0.6484, 0.2291], ["B", "2i", 0.2201, 0.7642, 0.4284], ["B", "2i", 0.2103, 0.1875, 0.2744], ["B", "2i", 0.3315, 0.9469, 0.2991], ["B", "2i", 0.428, 0.8254, 0.7704], ["O", "2i", 0.0031, 0.4843, 0.861], ["O", "2i", 0.0612, 0.1123, 0.1713], ["O", "2i", 0.0742, 0.841, 0.4955], ["O", "2i", 0.0915, 0.6249, 0.3316], ["O", "2i", 0.146, 0.3127, 0.3531], ["O", "2i", 0.1887, 0.1851, 0.9803], ["O", "2i", 0.2107, 0.7969, 0.2089], ["O", "2i", 0.2059, 0.0599, 0.3297], ["O", "2i", 0.2223, 0.1479, 0.7116], ["O", "2i", 0.2424, 0.7642, 0.818], ["O", "2i", 0.3166, 0.4364, 0.6001], ["O", "2i", 0.34, 0.7019, 0.4943], ["O", "2i", 0.3802, 0.8974, 0.3942], ["O", "2i", 0.393, 0.7735, 0.0241], ["O", "2i", 0.4322, 0.2638, 0.2422], ["O", "2i", 0.4652, 0.9709, 0.742], ["O", "2i", 0.4837, 0.4645, 0.8536]], "relaxed_in": "revPBE+D3", "starting_structure": "a measured one from the Crystallography Open Database"}, "notes_on_the_results": {"notes": ["Elastic constants in GPa (atoms relaxed under strains of about 1%, x along a and y in the plane of a and b): C₁₁ = 77.3, C₁₂ = 16.6, C₁₃ = 18.1, C₂₂ = 81.4, C₂₃ = 23.0, C₃₃ = 63.6, C₄₄ = 18.1, C₅₅ = 14.5, C₆₆ = 12.5, C₁₄ = 1.6, C₁₅ = −0.3, C₁₆ = 4.3, C₂₄ = −6.1, C₂₅ = 1.3, C₂₆ = 6.6, C₃₄ = −0.7, C₃₅ = −0.5, C₃₆ = 3.6, C₄₅ = 3.9, C₄₆ = 0.6, C₅₆ = −0.5.", "A polycrystal, by Hill's mean: bulk modulus 36.4 GPa, shear modulus 18.4 GPa, Young's modulus 47.3 GPa, Poisson's ratio 0.28."]}, "run_times": {"this_calculation": ["Our DFT code, revPBE+D3 relaxation in a fixed cell for the elastic constants, 13 runs (80 atoms, 30 k-points): from 12 s (1 step) to 1.8 min (8 steps) on 16 vCPUs, summing to 12 min."]}}